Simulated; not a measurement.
{"material": "amorphous In₁₄Te₈₆", "nominal_atomic_percent": {"In": 14.0, "Te": 86.0}, "how_its_cells_were_made": "A learned potential (a NEP) cooled 6 melts of about 100 atoms (starting temperature 1200 K) at 0.7 K/ps, under 0.3 GPa, and another, PET-MAD, annealed them. VASP, in r²SCAN+rVV10 without spin, then relaxed each glass's atoms and volume at 0 K. The melts were cooled under a load, which was chosen to bring six trial glasses near their measured densities. So fast a quench leaves more disorder than a real glass has, and the composition may really crystallise or unmix.", "cell": "Number 5 of 6. One cell's values scatter about the glass's.", "atoms_in_the_cell": {"In": 14, "Te": 86}, "structure": {"method": "A learned potential's quench, last relaxed in r²SCAN+rVV10 by our DFT code.", "cubic_cell_side_angstrom": 15.246, "positions_angstrom": {"In": [[1.25, 0.78, 0.75], [10.31, 12.81, 8.67], [3.39, 9.48, 0.93], [14.65, 7.68, 14.53], [8.84, 10.87, 2.04], [15.04, 8.66, 10.43], [5.85, 4.98, 5.03], [14.73, 3.76, 6.2], [2.79, 2.17, 4.29], [11.73, 7.04, 11.57], [1.29, 6.08, 3.03], [3.14, 10.44, 9.07], [12.73, 8.85, 7.39], [9.08, 4.13, 0.14]], "Te": [[11.34, 4.09, 13.57], [4.29, 6.32, 3.0], [8.01, 10.61, 10.72], [11.09, 13.22, 11.4], [2.01, 4.68, 5.57], [2.31, 0.28, 6.54], [8.61, 0.18, 2.04], [13.73, 10.27, 14.02], [14.58, 4.2, 1.83], [4.57, 13.99, 10.43], [5.45, 11.9, 8.36], [12.61, 13.16, 7.05], [6.23, 9.53, 6.94], [1.6, 3.86, 9.85], [10.99, 12.73, 0.86], [6.23, 2.24, 2.01], [1.53, 10.59, 11.4], [7.01, 8.69, 1.72], [12.64, 6.07, 0.49], [4.82, 1.7, 8.02], [12.96, 2.69, 9.44], [6.99, 7.97, 10.86], [6.82, 13.14, 1.49], [1.42, 3.29, 14.62], [9.07, 3.65, 11.73], [11.38, 6.41, 6.85], [3.9, 8.11, 7.53], [8.12, 6.51, 14.2], [5.46, 5.03, 11.14], [3.49, 15.11, 2.38], [2.28, 9.37, 5.2], [10.1, 0.89, 11.37], [1.4, 11.45, 6.91], [3.69, 3.72, 1.8], [12.5, 14.76, 2.17], [8.39, 11.65, 4.91], [9.61, 3.37, 4.76], [6.17, 13.14, 4.25], [2.48, 13.5, 4.54], [10.71, 7.85, 14.16], [13.06, 5.01, 4.16], [9.15, 7.76, 5.02], [10.7, 1.36, 8.36], [13.76, 5.39, 8.41], [6.99, 2.47, 14.18], [14.96, 2.4, 12.58], [12.94, 10.78, 1.38], [0.15, 7.84, 7.75], [9.22, 10.2, 8.3], [2.98, 6.19, 10.94], [7.88, 13.19, 13.68], [1.75, 14.73, 13.24], [10.47, 2.68, 2.22], [5.71, 2.16, 4.87], [1.81, 11.71, 1.18], [14.53, 6.37, 12.02], [14.36, 14.35, 15.16], [7.24, 3.13, 8.42], [14.94, 13.88, 3.79], [4.79, 9.4, 3.49], [9.36, 0.32, 14.47], [14.57, 12.33, 9.02], [3.82, 13.49, 14.61], [0.36, 10.4, 3.27], [3.25, 1.72, 10.35], [10.07, 5.5, 9.87], [5.39, 4.84, 13.96], [14.31, 7.63, 3.8], [9.33, 10.79, 14.18], [7.39, 15.1, 10.5], [11.99, 10.78, 5.44], [8.29, 14.59, 7.8], [14.88, 1.38, 7.72], [8.17, 5.7, 3.4], [12.86, 1.51, 14.19], [1.96, 7.11, 0.26], [10.9, 8.87, 3.05], [12.33, 9.51, 10.19], [6.5, 5.68, 7.64], [5.69, 9.34, 14.55], [13.65, 14.17, 10.91], [10.13, 14.15, 5.15], [4.99, 12.07, 12.46], [15.19, 1.43, 3.37], [11.59, 1.39, 5.62], [4.45, 8.92, 11.56]]}}, "density": {"method": "The volume that VASP's r²SCAN+rVV10 gave after the learned potential's quench.", "known_error": "It was about 4% under the measured density in 32 chalcogenide glasses and films.", "g_per_cm3": 5.9}, "thermal_conductivity": {"method": "Calculated by the harmonic theory of Allen and Feldman, in r²SCAN+rVV10 without spin, by our plane-wave PAW DFT code. That relaxed the cell's atoms again at its volume, to 0.003 eV/Å, and found its force constants by perturbation theory, at 300 eV and Γ. They were interpolated to 4×4×4 wavevectors. The long-ranged forces of the Born charges are left out in this cell, where the filled and empty levels at that k-point, which may be a defect's, lie within 0.5 eV, and the levels there are smeared by 0.05 eV. A mode's diffusivity sums its couplings to the others by the heat flux, and we gave that sum's delta function a Gaussian's standard deviation of 0.27 meV, which is four spacings of the lower half of the modes. The modes have Bose–Einstein statistics, and the structure is frozen at every temperature. Anharmonicity, the long free paths of sound waves, any electrons' heat and a film's interfaces are left out.", "known_error": "It usually reads low, and it failed its check on changes. For about 35 chalcogenide glasses and films at room temperature, it gave a median of about 0.75 of the measured value, and 0.6 to 1.15 for eight in ten. Most bulk selenides read about 0.7, as did Ge₂Sb₂Te₅, the best-measured film, while one laboratory's films and two Te-rich glasses mostly read high. It followed the changes among bulk Ge–Ga–Se glasses, but among like tellurides it did worse than assuming none. Other temperatures are unchecked, and many such glasses soften or crystallise below 600 K.", "at_300_k_w_per_m_k": 0.142, "along_x_y_and_z_at_300_k_w_per_m_k": [0.139, 0.147, 0.139], "by_temperature_w_per_m_k": {"100 K": 0.133, "150 K": 0.138, "200 K": 0.14, "250 K": 0.141, "300 K": 0.142, "400 K": 0.142, "500 K": 0.142, "600 K": 0.142}}, "run_times": ["r²SCAN+rVV10 relaxation, perturbation theory and Allen–Feldman sums in our DFT code (100 atoms): 2,321 s on 16 vCPUs (AMD EPYC)."]}